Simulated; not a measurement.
{"formula": "ZnGaON", "space_group": "Pca2_1", "property": "point defect", "of": {"defect": "C on N's site"}, "method": {"name": "DD-RSH-CAM supercell at one k-point, with the atoms held where r²SCAN left them after a search in PBEsol, and corrected for its size", "program": "VASP 6.6.1, with our DFT code for the band gap and the permittivities, our DFT code for the step to the valence-band top, and pydefect 0.10.1 for the correction", "known_error": "Four deep acceptors' levels were 0.4 to 1.2 eV deeper than measured. Any check of this hybrid's levels against measurement, here or in the notes, used r²SCAN's step from the supercell's highest filled level to the valence-band top. None was repeated with the hybrid's own step, which is used here. That step is calculated in our DFT code, and is taken to be the same in VASP."}, "notes": ["Charges from +1 to −1 were calculated, in a supercell of 64 atoms whose images lie 10.0 Å apart. There, at one mean-value k-point, away from Γ, VASP relaxed nine defect structures with PBEsol, and then, with r²SCAN, the best at each charge that the defect held. A relaxation stops, often at its first step in the second functional, once it is predicted to gain under 4 meV more in the first or 8 meV in the second, and that gain is counted. One that runs out of steps may have up to 50 meV left. The size correction (after Kumagai and Oba) uses a static permittivity of 9.0 to 10.6 by axis.", "Each charge's spin was chosen at a k-point that splits degenerate levels, and in PBEsol unless another came close there, so a higher one may be the true one. Only the nearest neighbours are listed, so longer bonds may be left out.", "In our tests on nine oxides of Zn, Cd or main-group metals, DD-RSH-CAM's gap was always wider than the measured one, by 0.7 eV on average. So this gap may be too wide, and levels may lie nearer one edge or both than is given.", "The remaining notes are on the crystal's structure and ground state.", "The gap of an oxide of Zn, Cd, In or tetravalent Sn in r²SCAN is often half the real one."], "caution": "Some of these results are doubtful; see the notes after them.", "values": {"host_band_gap_eV": 3.42, "stable_charges": [1, 0, -1], "transition_levels": [{"charges": "+1/0", "above_valence_band_eV": 0.92, "below_conduction_band_eV": 2.5}, {"charges": "0/-1", "above_valence_band_eV": 1.91, "below_conduction_band_eV": 1.51}]}, "structure": {"cell": {"a": 5.561, "b": 6.41, "c": 5.206}, "sites": [["Zn", "4a", 0.0792, 0.1336, 0], ["Ga", "4a", 0.0876, 0.6168, 0.0008], ["O", "4a", 0.0735, 0.1325, 0.3904], ["N", "4a", 0.0905, 0.6184, 0.3694]], "relaxed_in": "r²SCAN", "starting_structure": "a calculated one from the Open Quantum Materials Database"}, "ground_state": {"method": "r²SCAN", "program": "our DFT code", "energy_above_hull_meV_per_atom": 10, "magnetic_order": "none"}, "notes_on_the_results": {"notes": ["VASP then ran DD-RSH-CAM on four of the defect's structures and on the perfect cell, with the atoms held. Those are the states that were stable in r²SCAN or might become so, and the hybrid hasn't tested any other charge. The valence-band top is the perfect cell's highest level, moved by DD-RSH-CAM's own step from its k-point to the true top, and the gap of 3.4 eV is DD-RSH-CAM's by our DFT code. The step from the perfect cell's highest filled level to the valence-band top is 0.28 eV, by two DD-RSH-CAM runs in our DFT code on r²SCAN's structures: the perfect supercell at its one k-point, and the crystal's own cell on a k-mesh. Having only one k-point shifts that level, usually downwards through the exact exchange, and counting the step from it cancels that error. DD-RSH-CAM's share of exact exchange falls from 100% at short range to 21% at long range, which is the inverse of the crystal's electronic permittivity, and is half way between at 0.3 Å.", "As the Fermi level rises through the gap, the defect's charge goes from +1 to 0, then −1. (+1/0) lies 0.92 eV above the valence-band top and 2.50 eV below the conduction-band bottom. (0/−1) lies 1.91 eV above the valence-band top and 1.51 eV below the conduction-band bottom.", "Counting from the valence-band top, the study from r²SCAN's energies, in HSE06's gap of 2.7 eV, has (+1/0) at 0.64 eV; (0/−1) at 1.43 eV. That puts (+1/0) 2.03 eV and (0/−1) 1.25 eV below HSE06's conduction-band bottom. That study's figures are by VASP.", "At a charge of −1, it has 3 Ga at 1.91 Å and 1 Zn at 1.94 Å, where N had 3 Ga at 1.92 Å and 1 Zn at 1.97 Å. At a charge of 0, with one unpaired electron and 46% of the atoms' spin on one C, it has 3 Ga at 1.96 Å and 1 Zn at 2.02 Å, where N had 3 Ga at 1.92 Å and 1 Zn at 1.97 Å. At a charge of +1, with two unpaired electrons and 43% of the atoms' spin on one C, it has 3 Ga at 1.97 to 2.02 Å and 1 Zn at 2.06 Å, where N had 3 Ga at 1.92 Å and 1 Zn at 1.97 Å.", "At a charge of +1, DD-RSH-CAM leaves a force of 1.0 eV/Å, net of any in the perfect cell, on an atom, so that state might gain up to some tenths of an eV by relaxing.", "The remaining notes are on the crystal's structure and ground state.", "The crystal lies 10 meV per atom above another structure of this formula, one from our own calculations in space group P3m1."]}, "run_times": {"this_property": ["Our DFT code, r²SCAN DFPT permittivity and Born charges with their ground state (16 atoms, 96 k-points, further k-points of its own for the field's response): 44 s on 16 vCPUs (AMD EPYC).", "Our DFT code, RPA@r²SCAN dielectric matrix at one q-point with its ground state (16 atoms, 2 k-points, 774 empty bands, 150 eV screening cutoff): 12 s on 16 vCPUs (AMD EPYC).", "Our DFT code, DD-RSH-CAM single point (16 atoms, 54 k-points): 60 s on 16 vCPUs (AMD EPYC).", "Our DFT code, r²SCAN single point (16 atoms, 48 k-points): 11 s on 4 vCPUs (AMD EPYC).", "Our DFT code, HSE06 single point (16 atoms, 54 k-points): 50 s on 16 vCPUs (AMD EPYC).", "Our DFT code, r²SCAN single point with band energies (16 atoms, 108 k-points, bands at 4 k-points): 19 s on 4 vCPUs (AMD EPYC).", "Our DFT code, r²SCAN DFPT Γ-point phonons, permittivity and Born charges with their ground state (16 atoms, 96 k-points, further k-points of its own for the field's response): 70 s on 16 vCPUs (AMD EPYC).", "pydefect, finite-size charge corrections, 16 runs: 2 to 3 s each on 4 vCPUs (AMD EPYC), summing to 42 s.", "Our DFT code, DD-RSH-CAM single point of the perfect supercell for the step to the valence-band top (64 atoms, 1 k-point): 1.8 min on 16 vCPUs (Intel Xeon).", "Our DFT code, DD-RSH-CAM single point with band edges for the step to the valence-band top (16 atoms, 100 k-points): 3.0 min on 16 vCPUs (Intel Xeon).", "Its runs, timed or not, include those on the perfect crystal, and the semilocal search for the defect's structures."]}}